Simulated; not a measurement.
{"formula": "ZrAuGe", "space_group": "Pnma", "property": "relaxed structure and formation energy", "method": {"name": "r²SCAN", "program": "our DFT code", "known_error": "On alloys and other crystals with few anions or none in our tests, it missed measured formation enthalpies by 0.05 eV per atom and volumes by 1.5% on average. Its competing phases and elements may have used any of our builds. Put on one zero, their energies agreed within 0.13 meV per atom in nine of ten, but about one magnetic run in fifty ended in another state."}, "notes": ["The values with spin–orbit coupling rest on a further run, with no atom moved. All the others leave it out. In our tests on six compounds, our DFT code and VASP differed by 0.01 eV per atom on average in the coupling's effect on the formation energy.", "The hull is built from a list of measured and predicted phases of these elements, in the same method. Most of those were relaxed by a learned potential and then loosely by DFT, which in a few left the potential's cell as it was.", "In our tests the cohesive energies of 22 transition metals missed by 0.4 eV per atom on average, and a compound carries its elements' errors in proportion.", "The states at the Fermi level are averaged over about 0.1 eV.", "The formation energy is relative to ω-Zr (lower in r²SCAN than its usual form), fcc Au and diamond Ge.", "Our list of phases has no other structure of this formula, so none was compared."], "structure": {"cell": {"a": 6.724, "b": 4.133, "c": 7.862}, "sites": [["Zr", "4c", 0.0167, 0.25, 0.1873], ["Au", "4c", 0.1702, 0.25, 0.5767], ["Ge", "4c", 0.2669, 0.25, 0.8917]], "relaxed_in": "r²SCAN", "before_relaxation": {"source": "a calculated one from the Alexandria database", "space_group": "Pnma", "cell": {"a": 6.755, "b": 4.157, "c": 7.946}, "sites": [["Zr", "4c", 0.019, 0.25, 0.1868], ["Au", "4c", 0.1676, 0.25, 0.574], ["Ge", "4c", 0.2641, 0.25, 0.8889]]}}, "values": {"formation_energy_eV_per_atom": -0.608, "energy_above_hull_meV_per_atom": 38, "cohesive_energy_eV_per_atom": 4.94, "band_gap_eV": 0.0, "states_at_fermi_level_per_eV_per_atom": 0.4, "unenhanced_sommerfeld_coefficient_mJ_per_K2_per_mol_of_atoms": 0.95, "density_g_per_cm3": 10.97, "volume_Å3_per_atom": 18.21, "magnetic_order": "none", "formation_energy_with_spin_orbit_eV_per_atom": -0.629, "band_gap_with_spin_orbit_eV": 0.0, "states_at_fermi_level_with_spin_orbit_per_eV_per_atom": 0.41, "dimensions_of_bonding": 3, "is_polar": false, "nearest_neighbours_Å": {"Au–Ge": 2.56, "Zr–Ge": 2.87}, "neighbours": {"Zr": "5 Ge (1 at 2.87, 2 at 2.88 and 2 at 2.99 Å), 6 Au at 3.05 to 3.23 Å and 4 Zr (2 at 3.50 and 2 at 3.61 Å)", "Au": "4 Ge (3 at 2.56 and 1 at 2.72 Å) and 6 Zr at 3.05 to 3.23 Å", "Ge": "4 Au (3 at 2.56 and 1 at 2.72 Å) and 5 Zr (1 at 2.87, 2 at 2.88 and 2 at 2.99 Å)"}, "shortest_distances_of_other_pairs_Å": {"Au–Au": 3.31}, "lowest_mixture_of_other_formulas": [{"formula": "ZrAu3", "space_group": "Pmmn", "share_of_atoms": 0.444, "formation_energy_eV_per_atom": -0.548, "structure_is_from": "the Materials Project"}, {"formula": "ZrGe2", "space_group": "Cmcm", "share_of_atoms": 0.333, "formation_energy_eV_per_atom": -0.625, "structure_is_from": "the Materials Project"}, {"formula": "ZrGe", "space_group": "Pnma", "share_of_atoms": 0.222, "formation_energy_eV_per_atom": -0.875, "structure_is_from": "the Materials Project"}], "energy_above_that_mixture_meV_per_atom": 38}, "notes_on_the_results": {"notes": ["DFT reaches this structure both by itself and after a learned potential has taken the relaxation's first steps. No distortion of lower symmetry was looked for, except any that an order of spins or orbitals brings, so the crystal may be unstable against one.", "No lower state came from starting with parallel or opposed spins."]}, "run_times": {"relaxation_and_ground_state": ["The learned potential PET-MAD, first guess at the structure, which DFT may not use (12 atoms): 12 s on 4 vCPUs (Intel Xeon).", "Our DFT code, r²SCAN single point, 8 runs (12 atoms): from 12 s (54 k-points, spin-polarised) to 54 s (144 k-points, spin-polarised, light settings) on 4 vCPUs (Intel Xeon), summing to 3.6 min.", "Our DFT code, r²SCAN single point, 4 runs: from 14 s to 16 s (both of those: 24 atoms, 72 k-points, spin-polarised, light settings) on 16 vCPUs, summing to 60 s.", "Our DFT code, r²SCAN relaxation (12 atoms, 168 k-points, 7 steps): 21 s on 16 vCPUs (Intel Xeon).", "Our DFT code, r²SCAN relaxation (12 atoms, 72 k-points, 4 steps): 14 s on 4 vCPUs (Intel Xeon).", "Our DFT code, r²SCAN single point with band energies (12 atoms, 224 k-points, bands at 198 k-points): 20 s on 16 vCPUs (Intel Xeon).", "Our DFT code, r²SCAN single point with density of states (12 atoms, 108 k-points, 864-point k-mesh for the density of states): 23 s on 16 vCPUs (Intel Xeon).", "Our DFT code, r²SCAN+SOC single point with density of states (12 atoms, 108 k-points, 864-point k-mesh for the density of states): 50 s on 16 vCPUs (Intel Xeon).", "Together these used 63 vCPU-minutes."]}}